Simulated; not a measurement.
{"material": "amorphous W₄₆Al₂₈Mo₂₆", "family": "amorphous metals", "design": {"base": "W", "second": "Al", "second_percent": 28, "third": "Mo", "third_percent": 26, "fourth": null, "fourth_percent": 0}, "nominal_atomic_percent": {"Al": 28.0, "Mo": 26.0, "W": 46.0}, "method": "One cell of this glass, which learned potentials quenched from the melt and DFT then relaxed. One cell's values scatter about the glass's. So fast a quench leaves more disorder than a real glass has, and the composition may really crystallise or unmix. VASP then calculated the cells in r²SCAN at one k-point, without spin. A cell counts as relaxed if no force is over 0.15 eV/Å. For the moduli, our DFT code relaxed the atoms of this cell further, to a tolerance of 0.01 eV/Å, in r²SCAN at one k-point, at VASP's volume and with spin treated as in VASP. No atom moved by more than 0.08 Å. Our DFT code then relaxed the atoms again under each of six strains, at ±1%. A cell gives no moduli if an atom then moves by over 0.15 Å. One k-point is coarse for a metal, so a finer mesh could move the moduli either way. The moduli are Voigt's averages, an upper bound. Neighbours are counted within the mean of their solid-angle shells, and their means are over the atoms. The mean bond length averages each kind of bond's median. The formation energy is from the elements' crystals and molecules, whose runs had their own cutoff and k-meshes, with no correction.", "check_against_measurements": {"summary": "Against measurements on amorphous metals, this method's mean error, and its root-mean-square error in a change, were: density 3% high and 9% (31 cases); Young's modulus 9% low and 17% (58 cases, and 2 with no value). Over amorphous materials of all sorts, they were 1% high and 2% for 50 bond lengths, and 1% high and 13% for 53 coordination numbers. No formation energy or thermal conductivity was compared. Magnetisations were compared almost only for alloys rich in Fe, Co and Ni. The spins start parallel, so a dilute alloy can keep a moment here and really be no ferromagnet, as Co₄₅Y₅₅ did, with 0.12 T. Moduli for which DFT relaxed the atoms under strain, as here, weren't compared with measurements. In those that were, a learned potential proposed how the atoms shift, which relaxes them less fully, and so gives stiffer values. So this record's method is probably further below measured moduli, on average, than that comparison shows.", "properties": {"density": {"bar": "missed, with an error in a change of 9%, against a bar of 5.5% and 80% for predicting no change", "least_change_taken_as_resolved": "10%"}, "Young's modulus": {"bar": "unchecked", "least_change_taken_as_resolved": "22%"}}}, "atoms_in_the_cell": {"Al": 28, "Mo": 26, "W": 46}, "density_g_per_cm3": 12.312, "youngs_modulus_gpa": 147.494, "mean_coordination": 12.74, "mean_bond_length_angstrom": 2.839, "formation_energy_ev_per_atom": 0.154, "bulk_modulus_gpa": 213.649, "shear_modulus_gpa": 53.249, "failures": [], "structure_from_the_learned_potential": {"cubic_cell_side_angstrom": 11.651, "positions_angstrom": {"Al": [[1.911, 1.398, 1.342], [2.806, 0.597, 6.117], [7.814, 8.039, 9.607], [0.017, 5.908, 7.537], [3.05, 3.748, 1.834], [3.548, 8.297, 7.36], [6.794, 5.491, 9.832], [2.831, 8.037, 0.066], [3.797, 6.579, 2.041], [5.228, 9.868, 0.934], [7.928, 8.382, 6.983], [4.162, 6.927, 9.468], [11.046, 11.059, 9.077], [9.43, 10.512, 2.021], [11.041, 2.123, 5.191], [6.813, 10.158, 10.701], [2.637, 10.642, 0.658], [9.907, 2.151, 0.932], [5.001, 4.714, 5.863], [0.403, 11.339, 5.532], [5.358, 2.627, 1.301], [1.155, 5.58, 1.612], [8.49, 5.757, 3.243], [0.551, 8.757, 6.935], [10.008, 7.292, 5.837], [7.369, 5.994, 0.908], [1.448, 6.985, 5.323], [9.351, 6.691, 10.985]], "Mo": [[8.81, 0.522, 10.699], [1.584, 7.516, 9.127], [1.634, 7.848, 2.846], [6.943, 0.462, 0.881], [2.868, 5.69, 7.336], [9.998, 0.717, 7.166], [6.093, 0.29, 9.0], [8.409, 2.154, 5.878], [2.642, 4.97, 4.103], [0.788, 4.201, 5.723], [7.064, 3.735, 4.533], [1.737, 0.836, 10.182], [7.205, 11.117, 6.252], [3.038, 3.144, 6.482], [5.91, 9.157, 8.426], [5.753, 7.646, 11.282], [2.624, 9.538, 5.339], [8.47, 10.45, 8.666], [4.156, 7.018, 4.821], [10.421, 8.093, 8.828], [6.291, 2.785, 10.285], [7.735, 3.492, 1.515], [10.31, 3.487, 7.738], [7.755, 8.731, 1.039], [5.59, 5.006, 2.985], [5.642, 1.987, 6.588]], "W": [[6.77, 10.429, 3.176], [1.004, 9.657, 10.472], [1.978, 10.936, 3.291], [0.308, 3.347, 2.714], [9.932, 9.905, 6.448], [11.322, 0.554, 2.85], [4.738, 11.514, 4.654], [6.203, 7.677, 2.907], [9.821, 9.464, 11.081], [4.321, 0.381, 2.267], [8.129, 1.818, 8.543], [5.855, 6.683, 7.501], [8.931, 5.984, 8.165], [5.691, 8.964, 5.488], [8.903, 3.874, 10.406], [8.426, 8.716, 4.247], [0.165, 7.315, 11.547], [1.544, 3.706, 8.827], [0.699, 3.383, 0.011], [7.185, 4.112, 7.544], [0.321, 9.578, 1.469], [7.173, 6.342, 5.387], [1.968, 1.922, 4.136], [0.864, 1.616, 7.463], [11.391, 0.15, 0.119], [1.964, 10.666, 8.048], [11.369, 9.1, 4.208], [11.186, 5.82, 3.795], [4.588, 4.196, 8.69], [9.429, 3.085, 3.4], [10.858, 2.098, 9.85], [4.933, 5.045, 0.005], [6.946, 1.316, 3.618], [10.107, 4.918, 1.191], [4.018, 9.21, 3.084], [3.712, 1.451, 8.601], [4.505, 2.663, 4.098], [2.457, 5.364, 10.697], [10.075, 7.648, 1.942], [3.401, 2.875, 10.978], [4.543, 10.826, 7.182], [9.275, 0.019, 4.424], [3.807, 9.947, 9.9], [9.534, 4.731, 5.649], [11.213, 5.171, 10.008], [4.594, 0.536, 11.254]]}}, "structure_relaxed_by_dft": {"cubic_cell_side_angstrom": 11.644, "positions_angstrom": {"Al": [[1.955, 1.389, 1.413], [2.759, 0.577, 6.075], [7.859, 8.021, 9.632], [0.083, 5.883, 7.658], [3.031, 3.811, 1.823], [3.559, 8.267, 7.346], [6.752, 5.536, 9.814], [2.872, 8.031, 0.074], [3.799, 6.604, 2.053], [5.258, 9.841, 0.956], [7.912, 8.331, 6.963], [4.129, 6.869, 9.441], [11.053, 11.048, 9.064], [9.474, 10.458, 2.045], [11.018, 2.139, 5.175], [6.819, 10.177, 10.715], [2.712, 10.646, 0.672], [9.901, 2.17, 0.802], [4.992, 4.689, 5.841], [0.35, 11.323, 5.537], [5.347, 2.682, 1.356], [1.142, 5.619, 1.597], [8.456, 5.729, 3.185], [0.548, 8.801, 6.911], [10.045, 7.285, 5.893], [7.288, 5.991, 0.907], [1.407, 6.987, 5.326], [9.351, 6.692, 11.024]], "Mo": [[8.826, 0.379, 10.647], [1.582, 7.613, 9.13], [1.668, 7.863, 2.855], [6.945, 0.522, 0.899], [2.846, 5.685, 7.244], [9.979, 0.741, 7.189], [6.124, 0.236, 8.884], [8.412, 2.167, 5.905], [2.617, 4.95, 4.124], [0.756, 4.238, 5.753], [7.033, 3.749, 4.521], [1.792, 0.845, 10.14], [7.231, 11.041, 6.19], [3.043, 3.146, 6.499], [5.921, 9.084, 8.444], [5.766, 7.673, 11.244], [2.598, 9.523, 5.342], [8.477, 10.409, 8.678], [4.096, 7.024, 4.82], [10.476, 8.108, 8.819], [6.276, 2.835, 10.324], [7.755, 3.495, 1.424], [10.291, 3.504, 7.696], [7.772, 8.692, 1.06], [5.542, 5.01, 2.98], [5.669, 1.95, 6.59]], "W": [[6.762, 10.465, 3.172], [1.052, 9.71, 10.486], [1.97, 10.944, 3.331], [0.24, 3.445, 2.749], [9.888, 9.893, 6.47], [11.284, 0.643, 2.808], [4.734, 11.508, 4.673], [6.207, 7.728, 2.895], [9.903, 9.461, 11.134], [4.367, 0.384, 2.255], [8.081, 1.819, 8.587], [5.843, 6.662, 7.444], [8.956, 5.927, 8.188], [5.677, 8.953, 5.466], [8.837, 3.867, 10.334], [8.448, 8.71, 4.211], [0.205, 7.332, 11.475], [1.575, 3.596, 8.875], [0.78, 3.288, 0.074], [7.155, 4.116, 7.554], [0.381, 9.61, 1.477], [7.115, 6.347, 5.317], [1.916, 1.98, 4.164], [0.851, 1.615, 7.463], [11.412, 0.138, 0.103], [1.976, 10.669, 8.07], [11.338, 9.088, 4.196], [11.161, 5.84, 3.836], [4.554, 4.199, 8.68], [9.354, 2.871, 3.321], [10.853, 2.105, 9.817], [4.861, 5.087, 11.609], [6.908, 1.341, 3.668], [10.123, 4.916, 1.19], [4.008, 9.22, 3.08], [3.744, 1.443, 8.577], [4.455, 2.632, 4.087], [2.351, 5.343, 10.707], [10.156, 7.639, 1.908], [3.408, 2.867, 10.986], [4.509, 10.797, 7.183], [9.245, 0.022, 4.405], [3.858, 9.92, 9.877], [9.452, 4.752, 5.626], [11.212, 5.096, 10.151], [4.668, 0.55, 11.229]]}}, "run_times": ["tight r²SCAN relaxation in our DFT code, 6 runs (100 atoms): 31 to 47 s each on 16 vCPUs (AMD EPYC).", "r²SCAN relaxations in our DFT code at a strain of each sign, 17 runs (100 atoms): 58 to 166 s each on 16 vCPUs (AMD EPYC)."]}